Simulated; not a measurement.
{"material": "La(001) on Ta-ended Ta₂B(001) (CuAl₂ structure)", "family": "metal films on borides", "design": {"metal": "La(001)", "substrate": "Ta2B(001):Ta"}, "interface": "La(001) on Ta-ended Ta₂B(001) (CuAl₂ structure)", "metal_structure": "fcc", "model": "A clean film on a clean face, at 0 K. It is strained to a common cell with at least six of its atoms to a layer, and never to a smaller one or a multiple of that, even where the two lattices match, so it usually meets the face at many different sites. The work of adhesion is the work to part them, or twice the metal's surface energy if that is less. The contact angle follows from it by the Young–Dupré equation.", "method": "r²SCAN+rVV10 with PAW at 450 eV, in the DFT code. The learned potential PET-MAD searched for the face's reconstruction and the film's placing, and DFT relaxed the lowest that it found, with the ceramic's lower half held and the film's outer layers rigid. There is no dipole correction. Each material's crystal and surface energy, and an insulator's band edges, were calculated once beforehand, and aren't among this design's timed runs.", "check_against_measurements": {"summary": "The work of adhesion was compared with published wetting, mostly read at second hand (Samsonov 1973, Passerone 2006 and 2007, and others). Nearly all is of liquid drops, whose works were divided by 0.78, the median ratio of the liquids' measured tensions to the calculated surface energies. On 18 pairs, changes were 1.21 J/m² off, against 1.36 for predicting none. All 18 were calculated to wet fully, though 13 were measured at over 90°, perhaps on oxidised faces. Each value is then twice the metal's surface energy, whatever the substrate. With one disputed pair, Cu on TiB₂, the method is no better than predicting no change. The height is unchecked. Those pairs are all on TiB₂, ZrB₂ and HfB₂, so the other borides are unchecked, as are films of Sb, Bi and compounds.", "properties": {"work of adhesion": {"bar": "missed, with an error in a change of 1.21 J/m² where at most 0.45 was allowed, and 55% of signs right where 80% were needed", "least_change_taken_as_resolved": "1.3 J/m²"}}}, "known_limit": "The work to part is the strained film's, while the metal's surface energy is the unstrained one. The contact angle, the cap on the work of adhesion and any interface energy therefore mix the two, and may be biased where the strain changes the film's area by over 5%, as it does in this cell. The size of that bias wasn't calculated.", "warnings": ["This face's ending names its highest atoms, or an ionic crystal's highest cation, which needn't make up its whole outer plane."], "caution": "Some of these results are doubtful; see the notes after them.", "work_of_adhesion_J_per_m2": 1.68, "work_to_part_J_per_m2": 2.47, "work_to_part_before_sides_relax_J_per_m2": 2.71, "work_to_part_by_PET_MAD_J_per_m2": 2.08, "given_back_as_sides_relax_J_per_m2": {"film": 0.14, "ceramic": 0.1}, "contact_angle_degrees": 0, "metal_surface_energy_J_per_m2": 0.84, "ceramic_surface_energy_mean_of_both_faces_J_per_m2": 3.34, "first_layer_above_highest_ceramic_atom_angstrom": 2.65, "first_layer_to_nearest_ceramic_atom": {"La–Ta": {"least_angstrom": 2.9, "mean_angstrom": 3.07, "film_atoms": 9, "film_atoms_near_the_least": 9, "near_means_within_angstrom": 0.35}, "La–B": {"least_angstrom": 3.3, "mean_angstrom": 4.21, "film_atoms": 9, "film_atoms_near_the_least": 2, "near_means_within_angstrom": 0.35}}, "in_the_top_angstrom_of_a_cell_of_the_bare_face": "4 Ta", "area_angstrom2": 133.4, "film_principal_strains": [0.041, 0.041], "angle_as_laid_between_film_shortest_in_plane_bond_and_face_shortest_repeat_degrees": 0.0, "k_mesh": [2, 2, 1], "crystals": ["Ta₂B is indexed in I4/mcm, with a = 5.775 Å, c = 4.853 Å, as DFT relaxed it. It started from the Crystallography Open Database's entry 1511330, which PET-MAD relaxed first."], "structure_relaxed_by_PET_MAD": {"cell_angstrom": [[11.55, 0.0, 0.0], [0.0, 11.55, 0.0], [0.0, 0.0, 29.458]], "elements": ["Ta", "Ta", "Ta", "Ta", "Ta", "Ta", "Ta", "Ta", "Ta", "Ta", "Ta", "Ta", "Ta", "Ta", "Ta", "Ta", "B", "B", "B", "B", "B", "B", "B", "B", "Ta", "Ta", "Ta", "Ta", "Ta", "Ta", "Ta", "Ta", "Ta", "Ta", "Ta", "Ta", "Ta", "Ta", "Ta", "Ta", "B", "B", "B", "B", "B", "B", "B", "B", "Ta", "Ta", "Ta", "Ta", "Ta", "Ta", "Ta", "Ta", "Ta", "Ta", "Ta", "Ta", "Ta", "Ta", "Ta", "Ta", "B", "B", "B", "B", "B", "B", "B", "B", "Ta", "Ta", "Ta", "Ta", "Ta", "Ta", "Ta", "Ta", "Ta", "Ta", "Ta", "Ta", "Ta", "Ta", "Ta", "Ta", "B", "B", "B", "B", "B", "B", "B", "B", "La", "La", "La", "La", "La", "La", "La", "La", "La", "La", "La", "La", "La", "La", "La", "La", "La", "La", "La", "La", "La", "La", "La", "La", "La", "La", "La", "La", "La", "La", "La", "La", "La", "La", "La", "La"], "positions_angstrom": [[4.828, 9.676, 13.367], [4.602, 3.728, 13.434], [10.575, 9.636, 13.481], [10.567, 3.843, 13.532], [1.001, 7.641, 13.405], [1.133, 2.063, 13.439], [6.776, 7.678, 13.552], [6.693, 1.942, 13.403], [2.003, 10.389, 13.564], [1.944, 4.824, 13.282], [7.65, 10.629, 13.436], [7.755, 4.735, 13.47], [3.796, 6.896, 13.511], [3.811, 0.936, 13.284], [9.682, 6.782, 13.494], [9.594, 1.016, 13.436], [2.893, 8.661, 12.117], [2.882, 2.885, 12.003], [8.651, 8.673, 12.317], [8.666, 2.883, 12.215], [0.068, 11.571, 12.57], [-0.041, 5.764, 12.249], [5.792, 11.566, 12.193], [5.748, 5.747, 12.57], [1.899, 6.734, 11.0], [1.868, 0.921, 11.03], [7.659, 6.736, 11.068], [7.705, 0.963, 11.011], [4.846, 7.652, 11.043], [4.842, 1.921, 10.976], [10.559, 7.695, 11.035], [10.601, 1.881, 11.044], [3.868, 10.59, 10.995], [3.906, 4.854, 11.027], [9.672, 10.594, 11.046], [9.624, 4.806, 11.038], [0.938, 9.672, 11.047], [0.919, 3.861, 10.989], [6.761, 9.626, 11.028], [6.732, 3.9, 11.042], [-0.009, -0.005, 9.718], [-0.02, 5.785, 9.816], [5.792, -0.011, 9.823], [5.79, 5.781, 9.723], [2.889, 8.658, 9.927], [2.881, 2.89, 9.963], [8.663, 8.66, 9.85], [8.667, 2.89, 9.884], [4.812, 9.626, 8.572], [4.812, 3.85, 8.572], [10.588, 9.626, 8.572], [10.588, 3.85, 8.572], [0.963, 7.7, 8.572], [0.963, 1.925, 8.572], [6.738, 7.7, 8.572], [6.738, 1.925, 8.572], [1.925, 10.588, 8.572], [1.925, 4.812, 8.572], [7.7, 10.588, 8.572], [7.7, 4.812, 8.572], [3.85, 6.738, 8.572], [3.85, 0.963, 8.572], [9.626, 6.738, 8.572], [9.626, 0.963, 8.572], [2.888, 8.663, 7.351], [2.888, 2.888, 7.351], [8.663, 8.663, 7.351], [8.663, 2.888, 7.351], [11.55, 11.55, 7.35], [11.55, 5.775, 7.35], [5.775, 11.55, 7.35], [5.775, 5.775, 7.35], [1.92, 6.743, 6.147], [1.92, 0.968, 6.147], [7.695, 6.743, 6.147], [7.695, 0.968, 6.147], [4.807, 7.695, 6.148], [4.807, 1.92, 6.148], [10.582, 7.695, 6.148], [10.582, 1.92, 6.148], [3.855, 10.583, 6.148], [3.855, 4.808, 6.148], [9.63, 10.583, 6.148], [9.63, 4.808, 6.148], [0.967, 9.63, 6.148], [0.967, 3.854, 6.148], [6.742, 9.63, 6.148], [6.742, 3.854, 6.148], [11.55, 11.55, 5.5], [11.55, 5.774, 5.5], [5.775, 11.55, 5.5], [5.775, 5.774, 5.5], [2.887, 8.663, 5.5], [2.887, 2.888, 5.5], [8.662, 8.663, 5.5], [8.662, 2.888, 5.5], [13.083, 16.349, 16.053], [11.907, 12.109, 15.91], [11.909, 20.046, 16.314], [8.909, 17.144, 16.412], [8.268, 13.38, 16.157], [8.398, 20.814, 16.103], [17.051, 16.826, 15.889], [15.794, 12.885, 16.065], [15.837, 20.504, 16.17], [14.499, 18.226, 18.753], [14.287, 14.378, 18.878], [14.037, 10.566, 18.697], [10.616, 18.684, 18.828], [10.571, 14.72, 18.626], [10.123, 10.97, 18.834], [6.548, 18.982, 18.85], [6.514, 14.972, 18.808], [6.174, 11.275, 18.74], [12.301, 16.686, 21.342], [12.301, 12.836, 21.342], [12.301, 20.536, 21.342], [8.45, 16.686, 21.342], [8.45, 12.836, 21.342], [8.45, 20.536, 21.342], [16.151, 16.686, 21.342], [16.151, 12.836, 21.342], [16.151, 20.536, 21.342], [14.226, 18.611, 23.958], [14.226, 14.761, 23.958], [14.226, 10.91, 23.958], [10.376, 18.611, 23.958], [10.376, 14.761, 23.958], [10.376, 10.91, 23.958], [6.526, 18.611, 23.958], [6.526, 14.761, 23.958], [6.526, 10.91, 23.958]]}, "structure_relaxed_by_DFT": {"cell_angstrom": [[11.55, 0.0, 0.0], [0.0, 11.55, 0.0], [0.0, 0.0, 29.458]], "elements": ["Ta", "Ta", "Ta", "Ta", "Ta", "Ta", "Ta", "Ta", "Ta", "Ta", "Ta", "Ta", "Ta", "Ta", "Ta", "Ta", "B", "B", "B", "B", "B", "B", "B", "B", "Ta", "Ta", "Ta", "Ta", "Ta", "Ta", "Ta", "Ta", "Ta", "Ta", "Ta", "Ta", "Ta", "Ta", "Ta", "Ta", "B", "B", "B", "B", "B", "B", "B", "B", "Ta", "Ta", "Ta", "Ta", "Ta", "Ta", "Ta", "Ta", "Ta", "Ta", "Ta", "Ta", "Ta", "Ta", "Ta", "Ta", "B", "B", "B", "B", "B", "B", "B", "B", "Ta", "Ta", "Ta", "Ta", "Ta", "Ta", "Ta", "Ta", "Ta", "Ta", "Ta", "Ta", "Ta", "Ta", "Ta", "Ta", "B", "B", "B", "B", "B", "B", "B", "B", "La", "La", "La", "La", "La", "La", "La", "La", "La", "La", "La", "La", "La", "La", "La", "La", "La", "La", "La", "La", "La", "La", "La", "La", "La", "La", "La", "La", "La", "La", "La", "La", "La", "La", "La", "La"], "positions_angstrom": [[4.852, 9.64, 13.333], [4.652, 3.704, 13.362], [10.505, 9.588, 13.435], [10.557, 3.843, 13.43], [0.957, 7.691, 13.322], [1.087, 2.064, 13.365], [6.826, 7.731, 13.472], [6.75, 1.961, 13.391], [1.998, 10.405, 13.488], [1.973, 4.8, 13.274], [7.672, 10.625, 13.351], [7.781, 4.75, 13.384], [3.772, 6.899, 13.455], [3.771, 0.95, 13.268], [9.645, 6.754, 13.37], [9.569, 1.019, 13.361], [2.896, 8.67, 12.098], [2.883, 2.883, 12.002], [8.655, 8.67, 12.155], [8.672, 2.881, 12.102], [0.043, 11.535, 12.487], [-0.02, 5.757, 12.229], [5.78, 11.583, 12.226], [5.752, 5.784, 12.519], [1.908, 6.722, 10.963], [1.893, 0.924, 10.989], [7.669, 6.717, 11.009], [7.693, 0.948, 10.97], [4.843, 7.67, 11.009], [4.845, 1.914, 10.948], [10.592, 7.693, 10.971], [10.621, 1.896, 10.989], [3.867, 10.607, 10.96], [3.88, 4.85, 10.991], [9.656, 10.604, 11.003], [9.632, 4.83, 10.975], [0.938, 9.652, 11.01], [0.926, 3.862, 10.952], [6.727, 9.632, 10.966], [6.711, 3.882, 10.999], [-0.004, -0.004, 9.723], [-0.009, 5.779, 9.764], [5.781, -0.004, 9.761], [5.779, 5.78, 9.724], [2.889, 8.663, 9.918], [2.886, 2.888, 9.924], [8.66, 8.662, 9.884], [8.664, 2.889, 9.914], [4.812, 9.626, 8.572], [4.812, 3.85, 8.572], [10.588, 9.626, 8.572], [10.588, 3.85, 8.572], [0.963, 7.7, 8.572], [0.963, 1.925, 8.572], [6.738, 7.7, 8.572], [6.738, 1.925, 8.572], [1.925, 10.588, 8.572], [1.925, 4.812, 8.572], [7.7, 10.588, 8.572], [7.7, 4.812, 8.572], [3.85, 6.738, 8.572], [3.85, 0.963, 8.572], [9.626, 6.738, 8.572], [9.626, 0.963, 8.572], [2.888, 8.663, 7.351], [2.888, 2.888, 7.351], [8.663, 8.663, 7.351], [8.663, 2.888, 7.351], [11.55, 11.55, 7.35], [11.55, 5.775, 7.35], [5.775, 11.55, 7.35], [5.775, 5.775, 7.35], [1.92, 6.743, 6.147], [1.92, 0.968, 6.147], [7.695, 6.743, 6.147], [7.695, 0.968, 6.147], [4.807, 7.695, 6.148], [4.807, 1.92, 6.148], [10.582, 7.695, 6.148], [10.582, 1.92, 6.148], [3.855, 10.583, 6.148], [3.855, 4.808, 6.148], [9.63, 10.583, 6.148], [9.63, 4.808, 6.148], [0.967, 9.63, 6.148], [0.967, 3.854, 6.148], [6.742, 9.63, 6.148], [6.742, 3.854, 6.148], [11.55, 11.55, 5.5], [11.55, 5.774, 5.5], [5.775, 11.55, 5.5], [5.775, 5.774, 5.5], [2.887, 8.663, 5.5], [2.887, 2.888, 5.5], [8.662, 8.663, 5.5], [8.662, 2.888, 5.5], [12.914, 16.293, 16.109], [12.056, 12.017, 15.926], [11.895, 20.019, 16.301], [8.799, 17.27, 16.321], [8.648, 13.364, 16.241], [8.28, 20.997, 16.205], [17.01, 16.893, 15.776], [15.978, 12.803, 16.084], [15.853, 20.393, 16.239], [14.381, 18.392, 18.853], [14.309, 14.67, 19.042], [14.346, 10.903, 18.764], [10.499, 18.589, 18.926], [10.596, 14.682, 18.746], [10.483, 10.906, 18.928], [6.572, 18.663, 18.841], [6.466, 14.78, 18.793], [6.626, 11.08, 18.72], [12.392, 16.657, 21.25], [12.392, 12.807, 21.25], [12.392, 20.507, 21.25], [8.542, 16.657, 21.25], [8.542, 12.807, 21.25], [8.542, 20.507, 21.25], [16.242, 16.657, 21.25], [16.242, 12.807, 21.25], [16.242, 20.507, 21.25], [14.317, 18.582, 23.865], [14.317, 14.732, 23.865], [14.317, 10.882, 23.865], [10.467, 18.582, 23.865], [10.467, 14.732, 23.865], [10.467, 10.882, 23.865], [6.617, 18.582, 23.865], [6.617, 14.732, 23.865], [6.617, 10.882, 23.865]]}, "work_of_adhesion_is_capped": "The calculated work to part is larger than the metal's own work of cohesion, so the work of adhesion is the latter. The work to part is the interface's, and a margin of under about 0.1 J/m² doesn't settle which would break first.", "notes_on_the_results": {"warnings": ["The first layer's atoms have moved sideways against one another by 0.6 Å in rms, so that layer has turned or rearranged under the rest of the film, and the results are for that structure. In PET-MAD this placing takes 2.08 J/m² to part, against a median of 2.07 for all 16."]}, "run_times": ["search of a film's placings with PET-MAD (132 atoms): 108 s on 16 vCPUs (AMD EPYC).", "r²SCAN+rVV10 relaxation of a slab, 5 runs (36 to 132 atoms): 90 to 992 s each on 16 vCPUs (Intel Xeon)."]}